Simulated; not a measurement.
{"series": "Loss of NH2 from In(NH2)ₙCl₃₋ₙ as a radical, in the gas", "what_changes": "the number of NH2 ligands, n", "about": "These values are gathered from the members' own records, and the series may have further members that aren't given here. A pair of members is compared in the methods that have both. The methods disagree on it if two put it in opposite orders, each by more than any stated margin, and it's otherwise too close to tell if one is within that margin. Signs are counted likewise. A percentage is null where the mean size is within the margin. Agreement between methods doesn't show that they're right.", "quantities": [{"quantity": "the reaction's enthalpy at 298 K, in kJ/mol", "methods_and_checks": ["Single points, in Gaussian bases, on PBE0-D3(BJ) structures, with shared vibrational and spin–orbit terms. CCSD(T) is in a triple-zeta basis, with MP2's correction to quadruple zeta. A member may never have been made. The check that follows covers only the members that are marked as within it. On 36 measured main-group bond enthalpies (nearly all to H, halogens or alkyls, and none of them to Ga or In), ωB97M-V is off by a mean of 10 kJ/mol (3.1%), and passes the marks that were set beforehand."], "members": [{"member": "InCl2(NH2)", "ωB97M-V": 291.2, "PBE0-D3(BJ)": 275.8, "r²SCAN-D4": 266.7, "ωB97M(2)": 295.7, "CCSD(T)": 289.5}, {"member": "InCl(NH2)2", "ωB97M-V": 298.0, "PBE0-D3(BJ)": 281.7, "r²SCAN-D4": 269.6, "ωB97M(2)": 301.6, "CCSD(T)": 295.5}, {"member": "In(NH2)3", "ωB97M-V": 302.3, "PBE0-D3(BJ)": 285.6, "r²SCAN-D4": 271.4, "ωB97M(2)": 305.3, "CCSD(T)": 300.1}], "agreement": {"margin": 4.0, "all methods": {"on_each_member's_sign": {"agree": 3, "disagree": 0}, "on_each_pair's_order": {"agree": 1, "disagree": 0, "too_close_to_tell": 2}}, "PBE0-D3(BJ) against ωB97M-V": {"on_each_member's_sign": {"agree": 3, "disagree": 0}, "on_each_pair's_order": {"agree": 2, "disagree": 0, "too_close_to_tell": 1}, "mean_difference": -16.1, "mean_absolute_difference_as_percent_of_the_mean_size": 5.4, "mean_absolute_difference_in_changes_between_members_as_percent_of_their_mean_size": 11.7}, "r²SCAN-D4 against ωB97M-V": {"on_each_member's_sign": {"agree": 3, "disagree": 0}, "on_each_pair's_order": {"agree": 1, "disagree": 0, "too_close_to_tell": 2}, "mean_difference": -27.9, "mean_absolute_difference_as_percent_of_the_mean_size": 9.4, "mean_absolute_difference_in_changes_between_members_as_percent_of_their_mean_size": 57.7}, "ωB97M(2) against ωB97M-V": {"on_each_member's_sign": {"agree": 3, "disagree": 0}, "on_each_pair's_order": {"agree": 2, "disagree": 0, "too_close_to_tell": 1}, "mean_difference": 3.7, "mean_absolute_difference_as_percent_of_the_mean_size": 1.2, "mean_absolute_difference_in_changes_between_members_as_percent_of_their_mean_size": 13.5}, "CCSD(T) against ωB97M-V": {"on_each_member's_sign": {"agree": 3, "disagree": 0}, "on_each_pair's_order": {"agree": 3, "disagree": 0}, "mean_difference": -2.13, "mean_absolute_difference_as_percent_of_the_mean_size": 0.7, "mean_absolute_difference_in_changes_between_members_as_percent_of_their_mean_size": 7.2}}}, {"quantity": "the length of the bond that breaks, in Å", "methods_and_checks": ["Relaxed in PBE0-D3(BJ), in the DFT code. On 33 measured gas-phase bond lengths, PBE0-D3(BJ) is off by a mean of 0.009 Å (0.5%), and passes the marks that were set beforehand."], "members": [{"member": "InCl2(NH2)", "PBE0-D3(BJ)": 2.002}, {"member": "InCl(NH2)2", "PBE0-D3(BJ)": 2.01}, {"member": "In(NH2)3", "PBE0-D3(BJ)": 2.026}]}]}